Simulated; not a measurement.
{"formula": "Na2SrPaF8", "space_group": "I-4m2", "property": "electric field gradients and quadrupole couplings", "method": {"name": "r²SCAN", "program": "dft", "known_error": "In our tests on 74 crystals, none a known magnet or with a U, 83 quadrupole couplings lay typically 10% from the measured ones, but small ones can be far off, and in four salts with nearly degenerate d orbitals Fe's Mössbauer splittings were mostly 1.6 to 3 times too large."}, "notes": ["The gradients are for atoms at rest. Vzz is the tensor's principal value of largest size. A coupling is the size of eQVzz/h, for the isotope's tabulated quadrupole moment Q (Stone, IAEA, INDC(NDS)-0833, 2021). A site's number counts its element's sites in the structure's order.", "Spin–orbit coupling is left out, which can move the gradients at and beside Pa. In our tests it moved some heavy elements' by next to nothing, and Bi's in Bi₂Se₃ by over half.", "The gradients are those of the magnetic state, whose order, uneven filling of the orbitals or slight distortion can give a site a gradient or an asymmetry that the structure's symmetry forbids. Where it makes a site's atoms differ, the largest is given. An NQR line leaves out the hyperfine field of that order, which would split it.", "The remaining notes are on the crystal's structure and ground state.", "Few compounds of Pa have been made, so a missing competing phase is likelier than usual.", "A partly filled 5f shell has several states in r²SCAN, and a calculation can end in one that is up to 0.1 eV per atom above the lowest, with another gap and another ranking of the magnetic orders.", "r²SCAN puts the filled 5f levels of protactinium too high and the empty ones too low, so the real gap may be much wider than r²SCAN's, as it was by 1.5 to 2 eV in our tests of three dioxides.", "With spin–orbit coupling a gap in r²SCAN is usually too narrow, so it needn't be nearer the real one than the gap without.", "r²SCAN can choose the wrong magnetic order, or give one to a crystal that really has none."], "caution": "The crystal's structure or ground state is in some doubt; see the notes after the results.", "values": {"sites": {"Na1": {"Vzz_1e21_V_per_m2": -0.24, "asymmetry": 0.0, "Vzz_axis": "along c", "isotope": "23Na", "quadrupole_coupling_size_MHz": 0.596, "highest_NQR_line_MHz": 0.298}, "Na2": {"Vzz_1e21_V_per_m2": 0.183, "asymmetry": 0.0, "Vzz_axis": "along c", "isotope": "23Na", "quadrupole_coupling_size_MHz": 0.46, "highest_NQR_line_MHz": 0.23}, "Sr": {"Vzz_1e21_V_per_m2": -1.38, "asymmetry": 0.0, "isotope": "87Sr", "quadrupole_coupling_size_MHz": 10.2, "highest_NQR_line_MHz": 1.7}, "Pa": {"Vzz_1e21_V_per_m2": null}, "F": {"Vzz_1e21_V_per_m2": 2.66, "asymmetry": 0.28}}}, "structure": {"cell": {"a": 5.583, "c": 11.237}, "sites": [["Na", "2a", 0, 0, 0], ["Na", "2c", 0, 0.5, 0.25], ["Sr", "2b", 0, 0, 0.5], ["Pa", "2d", 0, 0.5, 0.75], ["F", "16j", 0.2379, 0.2599, 0.8689]], "relaxed_in": "r²SCAN", "starting_structure": "a calculated one from the Alexandria database"}, "ground_state": {"method": "r²SCAN", "program": "dft", "energy_above_hull_meV_per_atom": 19, "magnetic_order": "ferromagnetic", "kind_of_order_is_decided_in_this_method": false}, "notes_on_the_results": {"notes": ["In 10²¹ V/m², Vzz comes out as +1.1 (asymmetry 0.00) at Pa. That isn't given as a value, since the f shell may be partly filled, and this calculation can't be relied on for which of its orbitals are filled.", "The remaining notes are on the crystal's structure and ground state.", "The ground state's moments on protactinium are the spins alone, without the orbital moments that spin–orbit coupling brings. The real moments on protactinium, and their order, may be quite different, or they may vanish.", "The magnetic order is undecided, since the lowest states are too close to rank with confidence."]}, "run_times": {"this_property": ["r²SCAN single point with electric field gradients (12 atoms, 256 k-points, spin-polarised): 45 s on 4 vCPUs (Intel Xeon)."]}}